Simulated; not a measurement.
{"material": "amorphous Si₂₆Ag₂₃Se₅₁", "family": "infrared chalcogenide glasses", "design": {"base": "Se", "second": "Si", "second_percent": 26, "third": "Ag", "third_percent": 23, "fourth": null, "fourth_percent": 0}, "nominal_atomic_percent": {"Ag": 23.0, "Se": 51.0, "Si": 26.0}, "method": "One cell of this glass, which learned potentials quenched from the melt and DFT then relaxed. One cell's values scatter about the glass's. The melts were cooled under a load, which was chosen to bring six trial glasses near their measured densities. So fast a quench leaves more disorder than a real glass has, and the composition may really crystallise or unmix. VASP then calculated the cells in r²SCAN+rVV10 at one k-point, without spin. A cell counts as relaxed if no force is over 0.15 eV/Å. A learned potential proposes how the ions follow a strain or a field, and directions in which it slides are pinned. That can leave one cell's modulus a fifth too high. The moduli are Voigt's averages, an upper bound. Neighbours are counted within 0.4 Å of the sum of their covalent radii but not across four-membered rings, and their means are over the atoms. The mean bond length averages each kind of bond's median. The formation energy is from the elements' crystals and molecules, whose runs had their own cutoff and k-meshes, with no correction. The electrons' responses are plain r²SCAN's. The spectrum is of independent electrons on a finer mesh, with the empty bands raised by HSE06's shift. Tauc's line is fitted where α is 100,000 to 400,000 per cm. The index is at 1550 nm, from that spectrum alone. The index leaves out the defects' absorption, below the Tauc gap or under 0.25 eV in r²SCAN. A nearly gapless cell's index can be a fifth from the others'.", "check_against_measurements": {"summary": "Against measurements on chalcogenide films and glasses, this method's mean error, and its root-mean-square error in a change, were: density 3% low and 4% (32 cases, and 1 with no value); Young's modulus 14% low and 20% (32 cases); index 7% high and 11% (18 cases); dielectric constant κ 4% high and 24% (8 cases, and 2 with no value); Tauc gap 22% low and 29% (27 cases). Over amorphous materials of all sorts, they were 1% high and 2% for 50 bond lengths, and 1% high and 13% for 53 coordination numbers. Between like materials the Tauc gap did no better than predicting no change. There were too few cases to judge dielectric constant κ. No formation energy or thermal conductivity was compared.", "properties": {"density": {"bar": "met", "least_change_taken_as_resolved": "10%"}, "Young's modulus": {"bar": "missed, with an error in a change of 20%, against a bar of 13% and 44% for predicting no change", "least_change_taken_as_resolved": "22%"}, "refractive index": {"bar": "missed, with an error in a change of 11%, against a bar of 3.5% and 22% for predicting no change", "least_change_taken_as_resolved": "13%"}, "mean bond length": {"bar": "missed, with an error in a change of 2.7% among films, against a bar of 2% and 22% for predicting no change", "least_change_taken_as_resolved": "4%"}, "mean coordination number": {"bar": "missed, with an error in a change of 13% (15% among films), against a bar of 10% and 69% for predicting no change", "least_change_taken_as_resolved": "17%"}}, "failed": {"Tauc gap, between like materials": "an error in a change of 29%, against a bar of 9% and 24% for predicting no change"}}, "atoms_in_the_cell": {"Ag": 24, "Se": 53, "Si": 27}, "density_g_per_cm3": 4.957, "youngs_modulus_gpa": 33.639, "mean_coordination": 3.788, "mean_bond_length_angstrom": 2.527, "formation_energy_ev_per_atom": -0.24, "static_dielectric_constant": 12.287, "refractive_index": 2.682, "tauc_gap_ev": 1.754, "bulk_modulus_gpa": 28.321, "shear_modulus_gpa": 12.918, "electronic_dielectric_constant": 7.836, "hse06_gap_between_levels_at_gamma_ev": 0.622, "failures": [], "structure_from_the_learned_potential": {"cubic_cell_side_angstrom": 13.47, "positions_angstrom": {"Ag": [[5.626, 0.452, 9.447], [0.517, 6.613, 10.048], [1.98, 9.397, 7.057], [0.431, 10.722, 8.912], [11.38, 11.096, 5.694], [13.196, 2.042, 7.971], [12.144, 2.628, 10.737], [11.281, 4.023, 8.277], [4.396, 8.011, 6.381], [7.19, 4.968, 1.935], [12.878, 11.716, 11.681], [13.139, 1.239, 4.968], [9.495, 8.931, 1.876], [8.931, 6.724, 7.906], [7.209, 4.588, 5.94], [10.88, 0.684, 9.072], [8.458, 3.907, 8.434], [4.64, 1.109, 4.878], [8.897, 11.611, 12.483], [6.177, 9.904, 7.789], [5.924, 4.792, 12.591], [11.758, 5.849, 4.148], [0.956, 6.704, 4.797], [1.733, 10.726, 12.969]], "Se": [[0.529, 10.849, 5.496], [3.358, 12.307, 3.949], [0.658, 4.009, 9.88], [4.134, 10.741, 0.718], [11.188, 6.356, 9.376], [8.439, 0.786, 4.157], [3.268, 5.334, 5.786], [0.089, 8.954, 2.825], [0.636, 7.149, 7.292], [7.514, 7.948, 4.703], [13.138, 0.736, 12.402], [12.91, 12.366, 2.366], [6.409, 10.727, 2.969], [11.148, 0.19, 6.566], [9.773, 0.078, 0.682], [8.883, 6.127, 12.352], [3.145, 11.848, 11.098], [2.55, 2.784, 3.496], [9.871, 4.932, 2.198], [8.37, 8.92, 9.724], [5.888, 0.348, 1.948], [2.47, 7.242, 0.502], [7.622, 9.557, 13.384], [10.476, 11.9, 10.475], [11.561, 9.76, 8.083], [3.329, 1.593, 10.553], [6.596, 12.992, 11.747], [3.243, 2.182, 7.115], [3.398, 5.52, 9.393], [7.774, 11.352, 6.45], [9.749, 3.689, 6.122], [12.466, 4.589, 12.822], [0.371, 5.346, 2.692], [11.424, 10.094, 0.064], [6.524, 3.699, 10.098], [5.634, 7.235, 11.314], [10.535, 7.348, 5.771], [2.372, 0.627, 0.689], [9.59, 2.227, 10.762], [3.635, 8.435, 3.877], [9.967, 10.789, 3.559], [13.258, 3.695, 5.935], [7.462, 2.794, 0.182], [7.558, 1.126, 7.575], [5.79, 7.161, 1.451], [12.241, 2.214, 2.241], [6.373, 6.485, 7.564], [6.006, 3.677, 3.855], [0.774, 13.361, 8.848], [4.069, 8.949, 8.856], [3.292, 4.044, 12.995], [4.196, 12.374, 7.686], [0.604, 8.994, 11.042]], "Si": [[2.73, 3.799, 10.711], [6.793, 0.029, 5.64], [12.083, 0.388, 0.858], [7.756, 8.021, 11.766], [3.963, 4.607, 3.714], [9.339, 1.448, 6.103], [11.897, 7.509, 7.538], [2.936, 10.928, 9.006], [11.044, 3.52, 0.783], [12.055, 6.826, 13.331], [1.992, 3.42, 5.642], [5.868, 8.577, 3.28], [8.053, 10.212, 4.481], [13.447, 10.503, 1.109], [11.941, 8.612, 11.775], [9.944, 6.842, 0.845], [0.335, 7.185, 1.413], [3.785, 1.797, 12.79], [5.665, 5.657, 9.553], [3.868, 12.774, 1.761], [9.599, 2.074, 13.011], [5.191, 10.903, 11.976], [3.693, 6.616, 2.347], [2.257, 0.083, 7.142], [5.962, 1.084, 13.291], [10.517, 9.692, 10.13], [1.333, 12.921, 5.065]]}}, "structure_relaxed_by_dft": {"cubic_cell_side_angstrom": 13.614, "positions_angstrom": {"Ag": [[5.589, 0.483, 9.576], [0.408, 6.591, 10.13], [1.925, 9.588, 7.338], [0.39, 10.922, 9.266], [11.532, 11.242, 5.81], [13.252, 2.037, 8.128], [12.244, 2.773, 10.905], [11.161, 3.879, 8.492], [4.201, 8.0, 6.503], [7.327, 5.247, 1.992], [12.964, 12.011, 11.847], [13.36, 1.181, 5.148], [9.613, 9.16, 1.825], [9.015, 6.753, 7.857], [7.344, 4.961, 5.834], [10.919, 0.779, 9.231], [8.34, 3.942, 8.273], [4.718, 0.659, 5.026], [9.063, 11.782, 12.522], [6.182, 9.684, 7.814], [6.325, 4.948, 12.723], [11.881, 5.865, 4.101], [0.916, 6.673, 4.876], [1.765, 10.731, 13.134]], "Se": [[0.546, 10.908, 5.659], [3.29, 12.291, 3.855], [0.693, 4.004, 9.968], [4.292, 10.886, 0.656], [11.302, 6.332, 9.362], [8.55, 0.674, 4.299], [3.36, 5.29, 5.85], [13.568, 9.088, 2.816], [0.684, 7.238, 7.327], [7.604, 7.955, 4.714], [13.207, 0.869, 12.589], [12.95, 12.502, 2.351], [6.523, 10.803, 3.069], [11.288, 0.223, 6.73], [9.849, 0.097, 0.633], [9.044, 6.3, 12.482], [3.065, 12.046, 11.255], [2.633, 2.834, 3.464], [9.993, 5.059, 2.181], [8.519, 8.959, 9.788], [5.915, 0.371, 1.983], [2.488, 7.416, 0.55], [7.707, 9.768, 13.427], [10.625, 11.974, 10.48], [11.735, 9.774, 8.154], [3.395, 1.681, 10.674], [6.643, 13.181, 11.876], [3.339, 2.067, 7.058], [3.446, 5.581, 9.475], [7.805, 11.299, 6.603], [9.827, 3.673, 6.174], [12.606, 4.66, 13.03], [0.441, 5.464, 2.711], [11.567, 10.241, 13.568], [6.682, 3.901, 10.159], [5.715, 7.378, 11.443], [10.692, 7.361, 5.786], [2.44, 0.625, 0.595], [9.688, 2.339, 10.907], [3.702, 8.502, 3.958], [10.075, 10.871, 3.709], [13.497, 3.659, 6.036], [7.548, 2.849, 0.25], [7.701, 0.972, 7.742], [5.786, 7.307, 1.453], [12.232, 2.243, 2.328], [6.376, 6.727, 7.664], [6.125, 3.853, 3.828], [0.865, 13.471, 8.906], [3.903, 9.065, 9.044], [3.458, 4.145, 13.097], [4.284, 12.462, 7.782], [0.639, 8.985, 11.107]], "Si": [[2.782, 3.882, 10.846], [6.914, 13.498, 5.782], [12.156, 0.441, 0.898], [7.872, 8.173, 11.866], [4.027, 4.671, 3.735], [9.42, 1.416, 6.234], [12.055, 7.522, 7.564], [3.023, 11.144, 9.177], [11.139, 3.576, 0.816], [12.193, 6.924, 13.492], [2.068, 3.369, 5.63], [5.938, 8.649, 3.335], [8.151, 10.246, 4.592], [13.594, 10.654, 1.071], [12.108, 8.685, 11.886], [10.068, 7.033, 0.891], [0.336, 7.321, 1.431], [3.88, 1.873, 12.916], [5.715, 5.83, 9.671], [3.914, 12.904, 1.704], [9.676, 2.132, 13.176], [5.244, 11.087, 12.044], [3.699, 6.705, 2.389], [2.315, 13.606, 7.151], [6.046, 1.123, 13.46], [10.674, 9.735, 10.194], [1.33, 12.969, 5.096]]}}, "run_times": ["melt and quench on the learned potential PET-MAD-S 1.6 (with VASP's single points, to correct its pressure), 6 runs (96 to 104 atoms): 6,515 to 7,176 s each on 4 vCPUs (AMD EPYC).", "r²SCAN+rVV10 relaxation in VASP, 6 runs (96 to 104 atoms): 621 to 1,880 s each on 16 vCPUs (AMD EPYC, Intel Xeon).", "r²SCAN response to a field in VASP, 4 runs (96 to 104 atoms): 2,397 to 3,688 s each on 16 vCPUs (AMD EPYC).", "r²SCAN+rVV10 force constants in VASP, 4 runs (96 to 104 atoms): 542 to 699 s each on 16 vCPUs (AMD EPYC).", "r²SCAN+rVV10 elastic constants in VASP, 6 runs (96 to 104 atoms): 767 to 1,086 s each on 16 vCPUs (AMD EPYC, Intel Xeon).", "HSE06 levels in VASP, 4 runs (96 to 104 atoms): 183 to 282 s each on 16 vCPUs (AMD EPYC, Intel Xeon).", "r²SCAN optical spectrum in VASP, 4 runs (96 to 104 atoms): 497 to 859 s each on 16 vCPUs (AMD EPYC)."]}